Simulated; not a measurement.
{"formula": "Cu2ZnTiS4", "space_group": "I-42m", "property": "electric field gradients and quadrupole couplings", "method": {"name": "r²SCAN", "program": "dft", "known_error": "In our tests on 74 crystals, 83 quadrupole couplings of various elements lay typically 10% from the measured ones, and within 25% four times in five, though small ones can be far off."}, "notes": ["The gradients are for atoms at rest. Vzz is the tensor's principal value of largest size. A coupling is the size of eQVzz/h, for the isotope's tabulated quadrupole moment Q (Stone, IAEA, INDC(NDS)-0833, 2021).", "The remaining notes are on the crystal's structure and ground state.", "r²SCAN puts Cu's and Ag's filled d levels too high, so such a compound's gap is typically 0.6 to 1.1 eV too narrow, and can close."], "structure": {"cell": {"a": 5.353, "c": 10.512}, "sites": [["Cu", "4d", 0, 0.5, 0.25], ["Zn", "2a", 0, 0, 0], ["Ti", "2b", 0, 0, 0.5], ["S", "8i", 0.2464, 0.2464, 0.3727]], "relaxed_in": "r²SCAN", "starting_structure": "a calculated one from the Alexandria database"}, "values": {"sites": {"Cu": {"Vzz_1e21_V_per_m2": -1.09, "asymmetry": 0.0, "Vzz_axis": "along c", "isotope": "63Cu", "quadrupole_coupling_size_MHz": 5.78, "highest_NQR_line_MHz": 2.89}, "Zn": {"Vzz_1e21_V_per_m2": 1.08, "asymmetry": 0.0, "isotope": "67Zn", "quadrupole_coupling_size_MHz": 3.2, "highest_NQR_line_MHz": 0.96}, "Ti": {"Vzz_1e21_V_per_m2": 1.13, "asymmetry": 0.0, "isotope": "49Ti", "quadrupole_coupling_size_MHz": 6.74, "highest_NQR_line_MHz": 1.44}, "S": {"Vzz_1e21_V_per_m2": 2.38, "asymmetry": 0.72, "isotope": "33S", "quadrupole_coupling_size_MHz": 3.99, "highest_NQR_line_MHz": 2.16}}}, "ground_state": {"method": "r²SCAN", "program": "dft", "energy_above_hull_meV_per_atom": 37, "magnetic_order": "none"}, "notes_on_the_results": {"notes": ["By Löwdin's projections, Cu's d orbitals hold 9.76 electrons, and dxy + dx²−y² − (dxz + dyz)/2 − dz² is −0.03, with z along the axis of Vzz. These counts move charge from anions to cations, so they compare only between sites with like neighbours, and to about 0.03 electron. A positive imbalance makes Vzz more positive, but uneven p orbitals, which aren't counted, often outweigh it."]}, "run_times": {"this_property": ["r²SCAN single point with electric field gradients (8 atoms, 245 k-points): 16 s on 4 vCPUs (AMD EPYC).", "r²SCAN single point (8 atoms, 245 k-points): 14 s on 4 vCPUs (AMD EPYC).", "Together these used 2.0 vCPU-minutes."]}}